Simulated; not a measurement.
{"formula": "Sc12C5O", "space_group": "C2/m", "property": "magnetic moments under pressure", "method": {"name": "r²SCAN, from cells of slightly less and more volume with the shape and atoms relaxed, at 0 K", "program": "dft", "known_error": "In our tests of r²SCAN on three strongly magnetic metals, the net moment's fall with pressure was within 12% of the measured one in two of them, but three times too small in YFe₂, and in 29 crystals whose d ln m/d ln V was 1 or more, another meta-GGA found no magnetic order in half, and typically differed by a factor of two in the rest."}, "caution": "The crystal's structure or ground state is in some doubt; see the notes after the results.", "values": {"log_moment_slope_with_log_volume": 0.94, "hydrostatic_bulk_modulus_GPa": 85.9}, "structure": {"cell": {"a": 5.727, "b": 9.92, "c": 11.161, "beta": 99.84}, "sites": [["Sc", "4i", 0.1275, 0, 0.3867], ["Sc", "4i", 0.2968, 0, 0.8879], ["Sc", "8j", 0.1297, 0.3326, 0.3867], ["Sc", "8j", 0.2044, 0.1663, 0.112], ["C", "2a", 0, 0, 0], ["C", "4g", 0, 0.3332, 0], ["C", "4h", 0, 0.1667, 0.5], ["O", "2d", 0, 0.5, 0.5]], "relaxed_in": "r²SCAN", "starting_structure": "a calculated one from the Alexandria database"}, "ground_state": {"method": "r²SCAN", "program": "dft", "energy_above_hull_meV_per_atom": 14, "magnetic_order": "ferrimagnetic", "kind_of_order_is_decided_in_this_method": false}, "notes_on_the_results": {"notes": ["With 2% less and more volume (steps of 0.02 in ln V), and the shape and atoms relaxed, in the same magnetic order, the pressure changes by +1.79 and −1.64 GPa, which is a bulk modulus of 85.9 GPa. Each 1% of volume changes a by 0.27%, b by 0.28% and c by 0.44%, and the angles too.", "The integral of the spin density's size, which is 0.31 μB per atom, changes by −1.90% when squeezed and by +1.87% when stretched, so d ln m/d ln V is 0.94. The net moment changes by +0.012 and +0.005 μB per formula unit.", "The remaining notes are on the crystal's structure and ground state.", "The magnetic order is undecided, since the lowest states are too close to rank with confidence. DFT often gives a metal weak moments that the real one lacks, so this one's may not be real."]}, "run_times": {"this_property": ["r²SCAN relaxation in a fixed cell, 7 runs (18 atoms, 300 k-points, spin-polarised): from 70 s (2 steps) to 2.3 min (4 steps) on 16 vCPUs (AMD EPYC), summing to 12 min."]}}